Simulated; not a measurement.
{"formula": "LaBiSe3", "space_group": "P2_1/m", "property": "electric field gradients and quadrupole couplings", "method": {"name": "r²SCAN+rVV10", "program": "dft", "known_error": "In our tests on 74 crystals, 83 quadrupole couplings of various elements lay typically 10% from the measured ones, and within 25% four times in five, though small ones can be far off."}, "notes": ["The gradients are for atoms at rest. Vzz is the tensor's principal value of largest size. A coupling is the size of eQVzz/h, for the isotope's tabulated quadrupole moment Q (Stone, IAEA, INDC(NDS)-0833, 2021, and for Bi arXiv:2503.19488). A site's number counts its element's sites in the structure's order. The gradients are calculated with harder PAW data than usual, which can change the gradients at elements other than Bi by about a tenth.", "Spin–orbit coupling is left out, which can move the gradients at and beside Bi. In our tests it moved some heavy elements' by next to nothing, and Bi's in Bi₂Se₃ by over half.", "The remaining notes are on the crystal's structure and ground state.", "Without spin–orbit coupling, the gap in r²SCAN+rVV10 of a compound of Pb, Bi or Po can be far wider than the real one, as it is in PbTe and Bi₂Te₃.", "With spin–orbit coupling a gap in r²SCAN+rVV10 is usually too narrow, so it needn't be nearer the real one than the gap without."], "caution": "Some of these results are doubtful; see the notes after them.", "structure": {"cell": {"a": 8.231, "b": 4.204, "c": 8.463, "beta": 93.28}, "sites": [["La", "2e", 0.1234, 0.25, 0.2831], ["Bi", "2e", 0.6529, 0.25, 0.1642], ["Se", "2e", 0.1173, 0.25, 0.899], ["Se", "2e", 0.611, 0.25, 0.821], ["Se", "2e", 0.8148, 0.25, 0.4718]], "relaxed_in": "r²SCAN+rVV10", "starting_structure": "a calculated one from the Alexandria database"}, "values": {"sites": {"La": {"Vzz_1e21_V_per_m2": -6.5, "asymmetry": 0.96, "isotope": "139La", "quadrupole_coupling_size_MHz": 32.4, "highest_NQR_line_MHz": 6.25}, "Bi": {"Vzz_1e21_V_per_m2": -11.7, "asymmetry": 0.01, "Vzz_axis": "towards a neighbouring Se", "isotope": "209Bi", "quadrupole_coupling_size_MHz": 119, "highest_NQR_line_MHz": 19.9}, "Se1": {"Vzz_1e21_V_per_m2": -16.5, "asymmetry": 0.24}, "Se2": {"Vzz_1e21_V_per_m2": 2.4, "asymmetry": 0.45}, "Se3": {"Vzz_1e21_V_per_m2": 15.0, "asymmetry": 0.25}}}, "ground_state": {"method": "r²SCAN+rVV10", "program": "dft", "energy_above_hull_meV_per_atom": 43, "magnetic_order": "none"}, "notes_on_the_results": {"notes": ["By Löwdin's projections, Bi's p orbital along the axis of Vzz holds 0.77 electrons, and the two across it 0.75 each on average. These counts move charge from anions to cations, so they compare only between sites with like neighbours, and to about 0.03 electron. In our tests an imbalance of under 0.2 electron followed the gradient poorly.", "Where the asymmetry is near 1, Vzz's sign and axis say little.", "The remaining notes are on the crystal's structure and ground state.", "Another structure of this formula, one from Alexandria in space group Pnma, lies 22 meV per atom below the crystal."]}, "run_times": {"this_property": ["r²SCAN+rVV10 single point with electric field gradients (10 atoms, 144 k-points, 800 eV cutoff): 33 s on 16 vCPUs (AMD EPYC).", "r²SCAN+rVV10 single point (10 atoms, 144 k-points): 14 s on 16 vCPUs (AMD EPYC).", "Together these used 13 vCPU-minutes."]}}